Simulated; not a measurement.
{"formula": "Li4CoSnO6", "space_group": "C2", "property": "magnetic ground state among collinear orders", "method": {"name": "r²SCAN+U (U = 2.3 eV on Co)", "program": "dft", "known_error": "On oxides and halides with a U in our tests, it told rightly whether a magnet has a net moment or is an antiferromagnet in 158 of 184, missed measured ordered moments by 0.3 μB on average, and gave an order to 10 of 11 that really have none. Its competing phases and elements may have used any of our builds. Put on one zero, their energies agreed within 0.13 meV per atom in nine of ten, but about one magnetic run in fifty ended in another state."}, "notes": ["The moments are spins alone, and a site's is that within a sphere whose radius is about 0.4 of its atom's shortest bond.", "The values with spin–orbit coupling rest on a further run, with no atom moved and the spins started along c. All the others leave it out.", "In our tests on oxides, the gap in r²SCAN with a U missed measured ones by 0.5 eV on average, and was about as often too wide as too narrow."], "caution": "Some of these results are doubtful; see the notes after them.", "values": {"magnetic_order": "antiferromagnetic", "kind_of_order_is_decided_in_this_method": true, "net_moment_μB_per_formula_unit": 0.0, "site_moments_μB": {"Co": [1.06, -1.06]}, "with_spin_orbit": {"sizes_of_spin_moments_μB": {"Co": 1.06}}, "without_it_on_the_same_k_points": {"sizes_of_spin_moments_μB": {"Co": 1.07}}, "list_of_orders": [{"order": "the ground state's order (spins opposed in none of the Co–Co pairs at 5.05 Å, all at 5.08 Å and half at 5.11 Å)", "energy_meV_per_magnetic_atom": -0.7}, {"order": "spins opposed in none of the Co–Co pairs at 5.05 Å, none at 5.08 Å and all at 5.11 Å", "energy_meV_per_magnetic_atom": -0.7}, {"order": "spins opposed in all of the Co–Co pairs at 5.05 Å, none at 5.08 Å and all at 5.11 Å", "energy_meV_per_magnetic_atom": -0.6}, {"order": "spins opposed in all of the Co–Co pairs at 5.05 Å, all at 5.08 Å and half at 5.11 Å", "energy_meV_per_magnetic_atom": -0.5}, {"order": "parallel spins", "energy_meV_per_magnetic_atom": 0}]}, "structure": {"cell": {"a": 5.081, "b": 8.876, "c": 5.049, "beta": 108.68}, "sites": [["Li", "2a", 0, 0, 0], ["Li", "2a", 0, 0.3223, 0], ["Li", "2a", 0, 0.6233, 0], ["Li", "2b", 0, 0.1513, 0.5], ["Co", "2b", 0, 0.4843, 0.5], ["Sn", "2b", 0, 0.8167, 0.5], ["O", "4c", 0.2205, 0.64, 0.7307], ["O", "4c", 0.2351, 0.4801, 0.2745], ["O", "4c", 0.2307, 0.3353, 0.7285]], "relaxed_in": "r²SCAN+U (U = 2.3 eV on Co)", "starting_structure": "a calculated one from the Open Quantum Materials Database"}, "ground_state": {"method": "r²SCAN+U", "program": "dft", "energy_above_hull_meV_per_atom": 19}, "notes_on_the_results": {"notes": ["By their coarse meshes of k-points, the list's energies can be several meV off.", "The lowest orders that were compared lie within 1 meV per magnetic atom of each other, so in this method the crystal would order only below about 10 K, if at all, unless other pairs of spins couple more strongly.", "Spins are parallel out to 5.05 Å, and opposed in all of the Co–Co pairs at 5.08 Å and in half at 5.11 Å. The spins form alternating (110) layers, 4.2 Å apart.", "This is the lowest state found from 11 collinear starts. The list's distances and energies, per Co, are from rougher runs with fewer k-points, on the structure relaxed from parallel spins. With the full k-points, and relaxed only where that promised a gain, this state lies 0.7 meV per Co below parallel spins. Relaxing this order promised next to no gain, so its structure is the one to which the parallel start relaxed. The list leaves out further states, from +0.1 up.", "The electrons with a U may settle in several states, and this is the lowest that a search found in this cell. A run that starts from free atoms' orbitals, with high parallel spins, ends instead in another insulating state with moments of 3.3 μB. That lies 122 meV per atom above the lowest state that a search of the orbitals finds, with both on a starting guess that a learned potential had relaxed and DFT hadn't."]}}